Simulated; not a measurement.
{"step": "CH3CH2OH* → CH3CHOH* + H*", "covered_by": "(Cp)*, 4 in the cell, or 2.3 a nm²", "abbreviations": {"Cp": "cyclopentadienyl, C5H5"}, "face": "Mo(110)", "about": "Part of a network of reactions for the thermal atomic layer deposition of Mo on itself. The slab was cut from the crystal at rev-vdW-DF2's lattice (a = 3.149 Å), and is 6.7 Å thick, with its lowest 50% of atoms held. In rev-vdW-DF2's tests of this slab with Cl, CO and an adatom, a finer k-mesh than the energies' moved an energy of adsorption by up to 0.03 eV (1.5%), a wider cell (where the site was the same) by 0.02 eV (0.8%), and more held layers by 0.02 eV (0.9%), where the percentages are of those energies' mean size. ", "method": "Plane-wave PAW DFT in our DFT code. rev-vdW-DF2 made the structures and vibrations, from starts that learned potentials proposed, and r²SCAN+rVV10, optB88-vdW and RPBE are single points on those structures. optB88-vdW is close kin to rev-vdW-DF2, so their agreement shows little. RPBE has no dispersion, so it binds large fragments too weakly, to the slab and to each other. A star marks what is adsorbed. Energies are electronic, with no zero-point energy unless they say so. PET-MAD ran with D3 dispersion. The slab is Mo100, with its lowest 50 atoms held, in a cell of 1.75 nm² by 25 Å, with a dipole correction. Its k-mesh is 2×2 shifted for structures and 3×3 for energies, which are extrapolated from a Gaussian smearing of 0.2 eV. Each energy had a search for lower electronic states. rev-vdW-DF2's also tested for a magnet, and the other methods have spin only where it found one. In a bond or a structure the slab's atoms are marked (s) and the layer's (l), and z is from the slab's highest atom under the layer alone. Atoms count as bonded within 1.22 times the sum of their covalent radii plus 0.1 Å, and hollows of different stacking aren't told apart. Wavenumbers are with the slab held still, so by the reduced mass the stretch of a bond to one of its atoms is too low, by up to about half where that atom is much the lighter. The layer is held still too, so the stretch of a heavy atom's bond to one of its light atoms can be several times too low. The layer's copies are spectators, and whatever the equation names is added to them. Every structure has that same count, which stay whole on the slab but are arranged anew, and its energy is taken against the layer alone, as its own search arranged it, which needn't be the lowest way. What is added can squeeze the spectators into the rest of a small cell, which can cost more than on a wide face at this coverage. Only a metal atom that is added, bare or in a complex, may bond to spectators, and not if one of its ligands is their like. Any other bond to one counts as another species, and so as another step. Whether such a layer would form, or last at a process's temperature, isn't tested here. Each reactant and product is at its lowest found, in a cell of its own with the whole layer.", "the_layer_alone_in_rev-vdW-DF2": {"copies_by_their_bonds": {"C to 1 Mo; C to 2 Mo (×4)": 4}}, "search": "The learned potential PET-MAD began 18 scans and 40 guesses with the bonds half made, tried tops in 64 further arrangements of the spectators, and refined the lowest. DFT tried 3 of its lowest paths, and a lower one may exist. Moves between sites, of the spectators too, are taken to be faster than the step.", "known_errors": ["Against 15 barriers of small molecules on Ru, Rh, Ir and NiAl, derived from measurements (three are those of functionals that match molecular beams, one of them RPBE), the mean absolute error was 0.41 eV (46% of the mean size) in rev-vdW-DF2, 0.50 (55%) in r²SCAN+rVV10, 0.35 (39%) in optB88-vdW and 0.16 (18%) in RPBE. On average rev-vdW-DF2 put the 7 from the gas 0.56 eV (77%) too low, the 5 splittings on the surface 0.29 eV (31%) too low and the 3 recombinations 0.28 eV (22%) too high. In rev-vdW-DF2, 29 differences between them of over 0.2 eV (0.87 on average) were 58% off, and 86% had the right sign. So rev-vdW-DF2 missed our pass mark (0.2 eV and 25%, with differences under 50% off and 85% right in sign). RPBE met it. Trends between faces are barely tested. No measured case had a halogen, a precursor or a large ligand, or was on Mo or a silicide.", "That check is of clean faces. Among spectators only two values were checked, water's binding among O on Ru and CO's barrier to burning among O on Rh (with 0.44 of a layer, against the measured 0.5), and the mean absolute error was 0.18 eV (20% of the mean size) in rev-vdW-DF2, 0.33 (37%) in r²SCAN+rVV10, 0.18 (21%) in optB88-vdW and 0.27 (30%) in RPBE. These are too few for a pass.", "A lower arrangement may exist. A fragment that is no step's reactant has seldom had such a start.", "Of 161 random states and tops on covered faces, a search twice as long from another seed found one lower by over 0.1 eV for 29 (18%), by 1.12 eV at most, and only a higher one for 25. It found one for 1 of the 2 that had none.", "In 14 random cases with no spin in the narrower cells, VASP's r²SCAN+rVV10 gave the saddles' heights over their two ends within 0.008 eV of this program's on average (1.0% of their mean size), and 0.04 eV at worst."], "outcome": "The top is a saddle that was converged on DFT's forces, with a negative curvature along its mode. DFT relaxations from its two sides gave the structures before and after it. Those could stop at 0.05 eV/Å, so either may be a shelf and no true minimum.", "top_above_the_reactants_eV": {"covered": {"rev-vdW-DF2": 0.79, "r²SCAN+rVV10": 0.82, "optB88-vdW": 0.94, "RPBE": 0.99, "range": "0.20 eV, 23% of their mean size (0.15 eV without RPBE)"}, "clean": {"rev-vdW-DF2": 0.66, "r²SCAN+rVV10": 0.69, "optB88-vdW": 0.74, "RPBE": 0.78}}, "top_above_the_free_molecule_eV": {"covered": {"rev-vdW-DF2": 0.02, "r²SCAN+rVV10": -0.08, "optB88-vdW": 0.06, "RPBE": 1.35, "range": "1.43 eV, 379% of their mean size (0.14 eV without RPBE)", "signs": "differ"}, "clean": {"rev-vdW-DF2": -0.27, "r²SCAN+rVV10": -0.38, "optB88-vdW": -0.22, "RPBE": 0.65}}, "top_above_the_products_eV": {"covered": {"rev-vdW-DF2": 1.22, "r²SCAN+rVV10": 1.38, "optB88-vdW": 1.28, "RPBE": 1.13, "range": "0.25 eV, 20% of their mean size (0.16 eV without RPBE)"}, "clean": {"rev-vdW-DF2": 1.12, "r²SCAN+rVV10": 1.24, "optB88-vdW": 1.12, "RPBE": 1.01}}, "reaction_energy_eV": {"covered": {"rev-vdW-DF2": -0.43, "r²SCAN+rVV10": -0.55, "optB88-vdW": -0.34, "RPBE": -0.14, "range": "0.41 eV, 112% of their mean size (0.21 eV without RPBE)", "signs": "agree"}, "clean": {"rev-vdW-DF2": -0.47, "r²SCAN+rVV10": -0.54, "optB88-vdW": -0.39, "RPBE": -0.23}}, "rise_of_the_top_from_the_clean_face_eV": {"rev-vdW-DF2": 0.28, "r²SCAN+rVV10": 0.31, "optB88-vdW": 0.29, "RPBE": 0.7, "range": "0.42 eV, 106% of their mean size (0.03 eV without RPBE)", "signs": "agree"}, "rates": {"about": "By transition-state theory, at kT/h over the highest in free energy of the top and the two sides, with no tunnelling, diffusion or count of equivalent paths. Where two fragments meet, a constant is per site, and is to be multiplied by both coverages. The adsorbate's atoms vibrate harmonically on a rigid slab, with imaginary modes and those under 50 cm⁻¹ raised to that, which understates the entropy of what is loosely bound. They leave out the layer's own vibrations and the entropy of its arrangements.", "°C": [200, 300, 400], "forward": {"rev-vdW-DF2_zero_point_change_to_the_top_eV": -0.15, "rev-vdW-DF2_prefactor_over_the_top_at_300_°C_per_s": "8.2e+11", "log10_rate_constant_per_s": {"rev-vdW-DF2": [5.1, 6.3, 7.2], "r²SCAN+rVV10": [4.8, 6.0, 7.0], "optB88-vdW": [3.5, 5.0, 6.1], "RPBE": [2.9, 4.5, 5.7], "range": [2.2, 1.8, 1.5], "range_without_RPBE": [1.6, 1.3, 1.1]}}, "backward": {"rev-vdW-DF2_zero_point_change_to_the_top_eV": 0.02, "rev-vdW-DF2_prefactor_over_the_top_at_300_°C_per_s": "6.9e+12", "log10_rate_constant_per_s": {"rev-vdW-DF2": [-0.4, 1.9, 3.6], "r²SCAN+rVV10": [-2.0, 0.6, 2.4], "optB88-vdW": [-1.0, 1.4, 3.1], "RPBE": [0.5, 2.7, 4.2], "range": [2.5, 2.1, 1.8], "range_without_RPBE": [1.6, 1.3, 1.2]}}, "from_the_gas": {"about": "Of an ideal gas that is trapped at every collision, and then either leaves or takes this step, on 15 sites a nm². It assumes a free way to where the path begins, which may be a ready hole in the layer, so the real chance may be orders of magnitude lower.", "collisions_per_site_and_s_at_10_Pa": [12000.0, 11000.0, 10000.0], "log10_chance_per_collision_if_the_way_in_is_free": {"rev-vdW-DF2": [-3.9, -4.0, -4.1], "r²SCAN+rVV10": [-2.9, -3.2, -3.4], "optB88-vdW": [-4.4, -4.5, -4.4], "RPBE": [-18.2, -15.8, -14.1], "range": [15.3, 12.6, 10.7], "range_without_RPBE": [1.5, 1.3, 1.0]}}}, "in_rev-vdW-DF2": {"apart": {"CH3CH2OH*": "O to 1 Mo", "CH3CHOH*": "C to 2 Mo; H to 1 Mo; O to 1 Mo", "H*": "H to 3 Mo"}, "along_the_path": {"before": {"eV_against_the_top_on_the_structures_mesh": -0.63, "parting_C5–H7_Å": 1.12, "bonded": "O to 1 Mo"}, "top": {"eV_against_the_top_on_the_structures_mesh": 0.0, "parting_C5–H7_Å": 1.54, "bonded": "C to 1 Mo; H to 2 Mo; O to 1 Mo"}, "after": {"eV_against_the_top_on_the_structures_mesh": -0.66, "parting_C5–H7_Å": 2.58, "bonded": "C to 1 Mo; H to 3 Mo; O to 1 Mo"}}, "at_the_top": {"bonds_to_the_slab_Å": {"C5–Mo(s)": [2.47], "H7–Mo(s)": [1.83, 2.13], "O8–Mo(s)": [2.27]}, "own_bonds_Å": {"C1–H2": 1.1, "C1–H3": 1.1, "C1–H4": 1.1, "C1–C5": 1.51, "C5–H6": 1.1, "C5–O8": 1.44, "O8–H9": 1.01}, "bader_charge_e": -0.43, "bader_charges_e": {"C1": 0.03, "H2": 0.0, "H3": 0.01, "H4": -0.01, "C5": 0.25, "H6": 0.03, "H7": -0.18, "O8": -1.1, "H9": 0.55}, "work_function_eV": {"the_layer_alone": 3.47, "with_it": 3.45}, "wavenumbers_cm-1": "967i 90 147 202 225 252 312 413 478 640 739 805 873 1012 1044 1073 1225 1316 1345 1429 1439 1621 2910 2939 2969 3003 3038", "to_the_nearest_spectators_Å": ["H9–C(l) 2.13", "O8–H(l) 2.23", "H6–H(l) 2.37"], "structure_Å": "C1 0.00 0.00 3.59; H2 1.04 -0.26 3.82; H3 -0.63 -0.40 4.40; H4 -0.09 1.10 3.59; C5 -0.43 -0.61 2.27; H6 -0.22 -1.69 2.26; H7 0.01 0.52 1.33; O8 -1.86 -0.50 2.12; H9 -2.11 0.47 2.06; Mo(s) 0.47 -0.62 -0.03; Mo(s) -0.45 1.96 -0.18; Mo(s) -2.32 -0.61 -0.10; C(l) -3.25 2.26 2.16; H(l) -2.56 -2.58 2.50; H(l) 2.02 -2.42 2.45"}}, "notes": ["Some of the clean face's values are from a cell of another width.", "In RPBE the reactant lies above the free molecule at this structure, so barriers and rates from that state mean little there."], "doubts": ["The barrier to getting through the layer from the gas has no estimate here, and may be what limits this step."], "run_times": ["a search for a fragment's layers with the learned potential PET-MAD (190 atoms): 2,971 s on 16 vCPUs (AMD EPYC).", "anneals by molecular dynamics, and relaxations with a learned potential, and not DFT (140 atoms): 164 s on one shared H100.", "relaxations with a learned potential, and not DFT (140 atoms): 1 s on one shared H100.", "rev-vdW-DF2 relaxation of a slab in our DFT code, 4 runs (140 atoms): 162 to 389 s each on 16 vCPUs (AMD EPYC).", "rev-vdW-DF2 single point on a slab in our DFT code, with a search for lower electronic states, 2 runs (140 atoms): 88 to 511 s each on 16 vCPUs (AMD EPYC).", "a search for a fragment's poses with the learned potential PET-MAD (109 atoms): 485 s on 16 vCPUs (AMD EPYC).", "a search for a step's saddles with the learned potential PET-MAD, 2 runs (109 to 149 atoms): 1,797 to 1,890 s each on 16 vCPUs (Intel Xeon).", "a search for a fragment's poses among spectators with the learned potential PET-MAD (149 atoms): 546 s on 16 vCPUs (AMD EPYC).", "rev-vdW-DF2 search for a saddle and its ends in our DFT code, with the learned potential PET-MAD choosing the steps (149 atoms): 2,006 s on 16 vCPUs (Intel Xeon).", "r²SCAN+rVV10 single point on a slab in our DFT code, with a search for lower electronic states, 2 runs (140 to 149 atoms): 330 to 440 s each on 16 vCPUs (AMD EPYC).", "optB88-vdW single point on a slab in our DFT code, with a search for lower electronic states, 2 runs (140 to 149 atoms): 108 to 296 s each on 16 vCPUs (AMD EPYC, Intel Xeon).", "RPBE single point on a slab in our DFT code, with a search for lower electronic states, 2 runs (140 to 149 atoms): 78 to 199 s each on 16 vCPUs (AMD EPYC, Intel Xeon).", "a run of our DFT code that needed more memory (149 atoms): 827 s on 16 vCPUs (AMD EPYC).", "rev-vdW-DF2 single point on a slab in our DFT code, with a search for lower electronic states (149 atoms): 305 s on 32 vCPUs (AMD EPYC).", "rev-vdW-DF2 force constants of an adsorbate by finite differences in our DFT code, 2 runs (149 atoms): 827 to 2,887 s each on 16 vCPUs (AMD EPYC, Intel Xeon)."]}